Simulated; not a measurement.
{"formula": "BaSnS3", "space_group": "Cmcm", "property": "orbital make-up of the electronic states", "method": {"name": "r²SCAN+rVV10, with Löwdin's projections of the states", "program": "our DFT code", "known_error": "In our tests on 61 crystals, our DFT code and VASP agreed within 0.05 eV on a centre and 1 point on a share nine times in ten, but another choice of orbitals often changes a share by 10 to 60% of itself, and typically moves a centre by 0.1 eV, or by 0.3 for an early metal's d and 0.7 for a metal's p."}, "notes": ["Our DFT code projects the states on free atoms' orbitals, made orthogonal by Löwdin's method, and our own script averages over energy, so counts and shares are approximate.", "A shell's centre is the mean energy of the middle 80% of its filled states, over all its element's atoms, and its marks are the means around their 10% and 90% points. Its count includes its share of the bonds, so a formally empty shell has one too.", "Energies are from the valence-band top, and states are counted down to −17 eV. A shell may have gaps between its marks, so its centre is a mean and needn't be a level. Weight in a distant band can pull a mark far out, and the centre too.", "The shares of the highest filled and the lowest empty state are means over any states that are degenerate with them. Those within 0.3 eV can differ, since a flatter band nearby can outweigh that state.", "The rest of the states lies in shells that aren't named, such as most elements' outer s, or in no orbital, as between the atoms. Most metals' empty p shells aren't projected on, so their neighbours' counts and shares take in part of that weight.", "The empty d shell of Ba is projected on for the shares, and not for the counts.", "The d shell of Ba is wide enough to take in part of the neighbours' states, so its weight in the filled states can be too high.", "These states are calculated without spin–orbit coupling, which would split Ba 5p and Sn 5p."], "caution": "The crystal's structure or ground state is in some doubt; see the notes after the results.", "values": {"filled_shells": {"Ba 5p": {"electrons_per_atom": 6.0, "centre_eV": -12.05, "lower_mark_eV": -13.2, "upper_mark_eV": -11.0}, "Sn 5s": {"electrons_per_atom": 1.2, "centre_eV": -8.02, "lower_mark_eV": -13.5, "upper_mark_eV": -5.4}, "Sn 5p": {"electrons_per_atom": 2.0, "centre_eV": null, "lower_mark_eV": null, "upper_mark_eV": -2.6}, "S 3p": {"electrons_per_atom": 4.9, "centre_eV": -2.04, "lower_mark_eV": -4.9, "upper_mark_eV": -0.6}}, "shares_within_0.3_eV_of_the_valence_band_top_percent": {"S 3p": 95, "Ba 5d": 3, "the rest": 2}, "shares_within_0.3_eV_of_the_conduction_band_bottom_percent": {"S 3p": 39, "Sn 5s": 32, "Ba 5d": 11, "Sn 5p": 1, "the rest": 18}, "shares_of_the_highest_filled_state_percent": {"S 3p": 97, "Ba 5d": 2, "the rest": 1}, "shares_of_the_lowest_empty_state_percent": {"Sn 5s": 34, "S 3p": 32, "Ba 5d": 11, "the rest": 22}}, "structure": {"cell": {"a": 3.867, "b": 12.964, "c": 9.737}, "sites": [["Ba", "4c", 0, 0.2484, 0.25], ["Sn", "4a", 0, 0, 0], ["S", "4c", 0, 0.9379, 0.25], ["S", "8f", 0, 0.368, 0.539]], "relaxed_in": "r²SCAN+rVV10", "starting_structure": "a calculated one from the Alexandria database"}, "ground_state": {"method": "r²SCAN+rVV10", "program": "our DFT code", "energy_above_hull_meV_per_atom": 80, "magnetic_order": "none"}, "notes_on_the_results": {"notes": ["Part of Sn 5p lies far down, among the s bands, which pull its lower mark down to −12.9 eV, and can pull its centre too, which comes out at −6.06 eV, so neither is given as a value.", "The highest energy at which Ba 5p holds most of the states is −10.95 eV, and the next band begins 2.75 eV above that.", "The remaining notes are on the crystal's structure and ground state.", "The crystal lies 80 meV per atom above another structure of this formula, one from the Materials Project in space group Pnma.", "In r²SCAN+rVV10, a gap as narrow as this crystal's is often half the real one, or less."]}, "run_times": {"this_property": ["Our DFT code, r²SCAN+rVV10 single point with density of states, 2 runs (10 atoms, 192 k-points, 1,350-point k-mesh for the density of states): 32 s each on 16 vCPUs (Intel Xeon).", "Of these, the runs added for the analysis of the shells (methods run: r²SCAN+rVV10) used 8.5 vCPU-minutes.", "Of these, the runs added for the analysis of the band edges (methods run: r²SCAN+rVV10) used 8.5 vCPU-minutes.", "A calculation may also rest on runs that weren't added for it."]}}